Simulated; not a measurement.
{"series": "Hf0.5Zr0.5O2 with 2 Sc on cation sites and 2 X on anion sites, in a cell of 32 formula units, stress-free", "what_changes": "the element X", "about": "These values are gathered from the members' own records, and the series may have further members that aren't given here. A pair of members is compared in the methods that have both. The methods disagree on it if two put it in opposite orders, each by more than any stated margin, and it's otherwise too close to tell if one is within that margin. Signs are counted likewise. A percentage is null where the mean size is within the margin. Agreement between methods doesn't show that they're right.", "quantities": [{"quantity": "the monoclinic (P2₁/c) phase's energy over the polar phase's, in meV per formula unit", "methods_and_checks": ["DFT, from structures that the learned potential PET-MAD proposed. Each semilocal functional has its own relaxations, and any other method is a single point on those of r²SCAN+rVV10. The nearest checks against measurements follow, for r²SCAN+rVV10. The tetragonal phase's energy over the monoclinic's at 0 K, against the heats of that change in hot HfO2 and ZrO2: 28% too high on 2 values (mark 30%); the change is 98% off. This missed our marks. Whether the dopants with which one lab found a high remanent polarisation (Y, La, Sr, Ba, Nd, Sm and Er) favour polar over monoclinic HfO2, at 6.25%, more than those with a low one (Al, Ga, In, Mg, Co and Ni): 42 of 42 pairs go the right way. This met our marks. The order within either group wasn't tested. Which way HfO2's phases move with more Y, Sr, Ba, Mg or Ce, against experiment: 5 of 6 go the right way. This met our marks. The wrong one is Mg's."], "members": [{"member": "F", "r²SCAN+rVV10": -37.0, "r²SCAN": -53.6, "PBEsol": -54.4, "LDA": -42.4, "HSE06": -64.4}, {"member": "Cl", "r²SCAN+rVV10": -46.1, "r²SCAN": -58.3, "PBEsol": -59.4, "LDA": -50.6, "HSE06": -65.5}, {"member": "H", "r²SCAN+rVV10": -43.4, "r²SCAN": -60.0, "PBEsol": -60.1, "LDA": -48.2, "HSE06": -71.1}], "agreement": {"margin": 2.0, "all methods": {"on_each_member's_sign": {"agree": 3, "disagree": 0}, "on_each_pair's_order": {"agree": 1, "disagree": 1, "too_close_to_tell": 1}}, "r²SCAN against r²SCAN+rVV10": {"on_each_member's_sign": {"agree": 3, "disagree": 0}, "on_each_pair's_order": {"agree": 2, "disagree": 0, "too_close_to_tell": 1}, "mean_difference": -15.1, "mean_absolute_difference_as_percent_of_the_mean_size": 35.9, "mean_absolute_difference_in_changes_between_members_as_percent_of_their_mean_size": 48.4}, "PBEsol against r²SCAN+rVV10": {"on_each_member's_sign": {"agree": 3, "disagree": 0}, "on_each_pair's_order": {"agree": 2, "disagree": 0, "too_close_to_tell": 1}, "mean_difference": -15.8, "mean_absolute_difference_as_percent_of_the_mean_size": 37.5, "mean_absolute_difference_in_changes_between_members_as_percent_of_their_mean_size": 45.1}, "LDA against r²SCAN+rVV10": {"on_each_member's_sign": {"agree": 3, "disagree": 0}, "on_each_pair's_order": {"agree": 3, "disagree": 0}, "mean_difference": -4.9, "mean_absolute_difference_as_percent_of_the_mean_size": 11.6, "mean_absolute_difference_in_changes_between_members_as_percent_of_their_mean_size": 9.9}, "HSE06 against r²SCAN+rVV10": {"on_each_member's_sign": {"agree": 3, "disagree": 0}, "on_each_pair's_order": {"agree": 1, "disagree": 1, "too_close_to_tell": 1}, "mean_difference": -24.8, "mean_absolute_difference_as_percent_of_the_mean_size": 58.9, "mean_absolute_difference_in_changes_between_members_as_percent_of_their_mean_size": 91.2}}}, {"quantity": "the tetragonal (P4₂/nmc) phase's energy over the polar phase's, in meV per formula unit", "methods_and_checks": ["DFT, from structures that the learned potential PET-MAD proposed. Each semilocal functional has its own relaxations, and any other method is a single point on those of r²SCAN+rVV10. The nearest checks against measurements follow, for r²SCAN+rVV10. The tetragonal phase's energy over the monoclinic's at 0 K, against the heats of that change in hot HfO2 and ZrO2: 28% too high on 2 values (mark 30%); the change is 98% off. This missed our marks. Whether the dopants with which one lab found a high remanent polarisation (Y, La, Sr, Ba, Nd, Sm and Er) favour polar over monoclinic HfO2, at 6.25%, more than those with a low one (Al, Ga, In, Mg, Co and Ni): 42 of 42 pairs go the right way. This met our marks. The order within either group wasn't tested. Which way HfO2's phases move with more Y, Sr, Ba, Mg or Ce, against experiment: 5 of 6 go the right way. This met our marks. The wrong one is Mg's."], "members": [{"member": "F", "r²SCAN+rVV10": 57.4, "r²SCAN": 58.7, "PBEsol": 53.3, "LDA": 43.6, "HSE06": 56.6}, {"member": "Cl", "note": "Its own record lists a doubt. The cell that is listed as tetragonal is so only on average. It has distorted with the cell's own period, and only 40% of the Hf and Zr that could have eight bonds keep them. An undistorted tetragonal phase would lie higher.", "r²SCAN+rVV10": 44.4, "r²SCAN": 40.2, "PBEsol": 37.1, "LDA": 35.9, "HSE06": 35.1}, {"member": "H", "r²SCAN+rVV10": 49.2, "r²SCAN": 52.1, "PBEsol": 45.9, "LDA": 34.2, "HSE06": 50.7}], "agreement": {"margin": 2.0, "all methods": {"on_each_member's_sign": {"agree": 3, "disagree": 0}, "on_each_pair's_order": {"agree": 2, "disagree": 0, "too_close_to_tell": 1}}, "r²SCAN against r²SCAN+rVV10": {"on_each_member's_sign": {"agree": 3, "disagree": 0}, "on_each_pair's_order": {"agree": 3, "disagree": 0}, "mean_difference": 0.0, "mean_absolute_difference_as_percent_of_the_mean_size": 5.6, "mean_absolute_difference_in_changes_between_members_as_percent_of_their_mean_size": 54.6}, "PBEsol against r²SCAN+rVV10": {"on_each_member's_sign": {"agree": 3, "disagree": 0}, "on_each_pair's_order": {"agree": 3, "disagree": 0}, "mean_difference": -4.9, "mean_absolute_difference_as_percent_of_the_mean_size": 9.7, "mean_absolute_difference_in_changes_between_members_as_percent_of_their_mean_size": 30.8}, "LDA against r²SCAN+rVV10": {"on_each_member's_sign": {"agree": 3, "disagree": 0}, "on_each_pair's_order": {"agree": 2, "disagree": 0, "too_close_to_tell": 1}, "mean_difference": -12.4, "mean_absolute_difference_as_percent_of_the_mean_size": 24.7, "mean_absolute_difference_in_changes_between_members_as_percent_of_their_mean_size": 50.0}, "HSE06 against r²SCAN+rVV10": {"on_each_member's_sign": {"agree": 3, "disagree": 0}, "on_each_pair's_order": {"agree": 3, "disagree": 0}, "mean_difference": -2.87, "mean_absolute_difference_as_percent_of_the_mean_size": 7.7, "mean_absolute_difference_in_changes_between_members_as_percent_of_their_mean_size": 83.1}}}, {"quantity": "the polar phase's gap, in eV", "methods_and_checks": ["DFT, from structures that the learned potential PET-MAD proposed. Each semilocal functional has its own relaxations, and any other method is a single point on those of r²SCAN+rVV10. The gap counts a defect's level. The nearest checks against measurements follow. The HSE06 gap, against a film of Hf0.5Zr0.5O2: 6% too high on 1 value (mark 10%). This met our marks."], "members": [{"member": "F", "r²SCAN+rVV10": 4.54, "r²SCAN": 4.54, "PBEsol": 4.0, "LDA": 4.02, "HSE06": 5.69}, {"member": "Cl", "r²SCAN+rVV10": 4.38, "r²SCAN": 4.38, "PBEsol": 3.85, "LDA": 3.87, "HSE06": 5.5}, {"member": "H", "r²SCAN+rVV10": 4.52, "r²SCAN": 4.52, "PBEsol": 3.97, "LDA": 3.97, "HSE06": 5.61}], "agreement": {"margin": 0.03, "all methods": {"on_each_member's_sign": {"agree": 3, "disagree": 0}, "on_each_pair's_order": {"agree": 2, "disagree": 0, "too_close_to_tell": 1}}, "r²SCAN against r²SCAN+rVV10": {"on_each_member's_sign": {"agree": 3, "disagree": 0}, "on_each_pair's_order": {"agree": 2, "disagree": 0, "too_close_to_tell": 1}, "mean_difference": 0.0, "mean_absolute_difference_as_percent_of_the_mean_size": 0.0, "mean_absolute_difference_in_changes_between_members_as_percent_of_their_mean_size": 0.0}, "PBEsol against r²SCAN+rVV10": {"on_each_member's_sign": {"agree": 3, "disagree": 0}, "on_each_pair's_order": {"agree": 2, "disagree": 0, "too_close_to_tell": 1}, "mean_difference": -0.54, "mean_absolute_difference_as_percent_of_the_mean_size": 12.1, "mean_absolute_difference_in_changes_between_members_as_percent_of_their_mean_size": 12.5}, "LDA against r²SCAN+rVV10": {"on_each_member's_sign": {"agree": 3, "disagree": 0}, "on_each_pair's_order": {"agree": 2, "disagree": 0, "too_close_to_tell": 1}, "mean_difference": -0.527, "mean_absolute_difference_as_percent_of_the_mean_size": 11.8, "mean_absolute_difference_in_changes_between_members_as_percent_of_their_mean_size": 25.0}, "HSE06 against r²SCAN+rVV10": {"on_each_member's_sign": {"agree": 3, "disagree": 0}, "on_each_pair's_order": {"agree": 2, "disagree": 0, "too_close_to_tell": 1}, "mean_difference": 1.12, "mean_absolute_difference_as_percent_of_the_mean_size": 25.0, "mean_absolute_difference_in_changes_between_members_as_percent_of_their_mean_size": 37.5}}}, {"quantity": "the barrier to uniform reversal by the tetragonal structure, in meV per formula unit", "methods_and_checks": ["DFT, from structures that the learned potential PET-MAD proposed. Each semilocal functional has its own relaxations, and any other method is a single point on those of r²SCAN+rVV10. A barrier is its top over the starting state, so it leaves out the larger climb from any lower structure on the way. Barriers have no measured values. The nearest checks against measurements follow, for r²SCAN+rVV10. The steepest slope of a uniform reversal's energy against its polarisation, on the route where it's least, against the coercive fields along c of (111) HfO2 films with Ce, Y or Zr: 7.7 times as large on 5 values (mark 50%). This missed our marks. Films switch by nuclei and moving walls."], "members": [{"member": "F", "r²SCAN+rVV10": 66.0, "r²SCAN": 70.6, "PBEsol": 61.8, "LDA": 58.6, "HSE06": 62.7}, {"member": "Cl", "r²SCAN+rVV10": 86.6, "r²SCAN": 79.8, "PBEsol": 83.0, "LDA": 84.9, "HSE06": 71.9}, {"member": "H", "r²SCAN+rVV10": 58.7, "r²SCAN": 60.9, "PBEsol": 55.7, "LDA": 52.6, "HSE06": 56.6}], "agreement": {"margin": 2.0, "all methods": {"on_each_member's_sign": {"agree": 3, "disagree": 0}, "on_each_pair's_order": {"agree": 3, "disagree": 0}}, "r²SCAN against r²SCAN+rVV10": {"on_each_member's_sign": {"agree": 3, "disagree": 0}, "on_each_pair's_order": {"agree": 3, "disagree": 0}, "mean_difference": 0.0, "mean_absolute_difference_as_percent_of_the_mean_size": 6.4, "mean_absolute_difference_in_changes_between_members_as_percent_of_their_mean_size": 40.9}, "PBEsol against r²SCAN+rVV10": {"on_each_member's_sign": {"agree": 3, "disagree": 0}, "on_each_pair's_order": {"agree": 3, "disagree": 0}, "mean_difference": -3.6, "mean_absolute_difference_as_percent_of_the_mean_size": 5.1, "mean_absolute_difference_in_changes_between_members_as_percent_of_their_mean_size": 4.3}, "LDA against r²SCAN+rVV10": {"on_each_member's_sign": {"agree": 3, "disagree": 0}, "on_each_pair's_order": {"agree": 3, "disagree": 0}, "mean_difference": -5.07, "mean_absolute_difference_as_percent_of_the_mean_size": 7.2, "mean_absolute_difference_in_changes_between_members_as_percent_of_their_mean_size": 20.4}, "HSE06 against r²SCAN+rVV10": {"on_each_member's_sign": {"agree": 3, "disagree": 0}, "on_each_pair's_order": {"agree": 3, "disagree": 0}, "mean_difference": -6.7, "mean_absolute_difference_as_percent_of_the_mean_size": 9.5, "mean_absolute_difference_in_changes_between_members_as_percent_of_their_mean_size": 45.2}}}, {"quantity": "the barrier to uniform reversal across the cation planes, in meV per formula unit", "methods_and_checks": ["DFT, from structures that the learned potential PET-MAD proposed. Each semilocal functional has its own relaxations, and any other method is a single point on those of r²SCAN+rVV10. A barrier is its top over the starting state, so it leaves out the larger climb from any lower structure on the way. Barriers have no measured values. The nearest checks against measurements follow, for r²SCAN+rVV10. The steepest slope of a uniform reversal's energy against its polarisation, on the route where it's least, against the coercive fields along c of (111) HfO2 films with Ce, Y or Zr: 7.7 times as large on 5 values (mark 50%). This missed our marks. Films switch by nuclei and moving walls."], "members": [{"member": "F", "r²SCAN+rVV10": 140.1, "r²SCAN": 151.7, "PBEsol": 143.1, "LDA": 141.2, "HSE06": 169.9}, {"member": "Cl", "r²SCAN+rVV10": 124.0, "r²SCAN": 134.4, "PBEsol": 126.4, "LDA": 124.0, "HSE06": 151.1}, {"member": "H", "r²SCAN+rVV10": 140.6, "r²SCAN": 152.3, "PBEsol": 143.5, "LDA": 140.7, "HSE06": 170.4}], "agreement": {"margin": 2.0, "all methods": {"on_each_member's_sign": {"agree": 3, "disagree": 0}, "on_each_pair's_order": {"agree": 2, "disagree": 0, "too_close_to_tell": 1}}, "r²SCAN against r²SCAN+rVV10": {"on_each_member's_sign": {"agree": 3, "disagree": 0}, "on_each_pair's_order": {"agree": 2, "disagree": 0, "too_close_to_tell": 1}, "mean_difference": 11.2, "mean_absolute_difference_as_percent_of_the_mean_size": 8.3, "mean_absolute_difference_in_changes_between_members_as_percent_of_their_mean_size": 7.8}, "PBEsol against r²SCAN+rVV10": {"on_each_member's_sign": {"agree": 3, "disagree": 0}, "on_each_pair's_order": {"agree": 2, "disagree": 0, "too_close_to_tell": 1}, "mean_difference": 2.77, "mean_absolute_difference_as_percent_of_the_mean_size": 2.1, "mean_absolute_difference_in_changes_between_members_as_percent_of_their_mean_size": 3.6}, "LDA against r²SCAN+rVV10": {"on_each_member's_sign": {"agree": 3, "disagree": 0}, "on_each_pair's_order": {"agree": 2, "disagree": 0, "too_close_to_tell": 1}, "mean_difference": 0.4, "mean_absolute_difference_as_percent_of_the_mean_size": 0.3, "mean_absolute_difference_in_changes_between_members_as_percent_of_their_mean_size": 6.6}, "HSE06 against r²SCAN+rVV10": {"on_each_member's_sign": {"agree": 3, "disagree": 0}, "on_each_pair's_order": {"agree": 2, "disagree": 0, "too_close_to_tell": 1}, "mean_difference": 28.9, "mean_absolute_difference_as_percent_of_the_mean_size": 21.4, "mean_absolute_difference_in_changes_between_members_as_percent_of_their_mean_size": 16.3}}}, {"quantity": "the barrier on the lowest free path found, in meV per formula unit", "methods_and_checks": ["DFT, from structures that the learned potential PET-MAD proposed. Each semilocal functional has its own relaxations, and any other method is a single point on those of r²SCAN+rVV10. A barrier is its top over the starting state, so it leaves out the larger climb from any lower structure on the way. On a free path the rows of atoms needn't reverse in step, so its barrier depends on the cell's size. The main method is r²SCAN+rVV10. The other methods have only the saddle that is highest in the main one. Barriers have no measured values. The nearest checks against measurements follow, for r²SCAN+rVV10. The steepest slope of a uniform reversal's energy against its polarisation, on the route where it's least, against the coercive fields along c of (111) HfO2 films with Ce, Y or Zr: 7.7 times as large on 5 values (mark 50%). This missed our marks. Films switch by nuclei and moving walls."], "members": [{"member": "F", "r²SCAN+rVV10": 49.7, "r²SCAN": 54.0, "PBEsol": 49.4, "LDA": 49.1, "HSE06": 59.8}, {"member": "Cl", "r²SCAN+rVV10": 41.6, "r²SCAN": 45.8, "PBEsol": 41.5, "LDA": 40.5, "HSE06": 51.6}, {"member": "H", "r²SCAN+rVV10": 49.1, "r²SCAN": 53.2, "PBEsol": 48.6, "LDA": 48.3, "HSE06": 58.9}], "agreement": {"margin": 2.0, "all methods": {"on_each_member's_sign": {"agree": 3, "disagree": 0}, "on_each_pair's_order": {"agree": 2, "disagree": 0, "too_close_to_tell": 1}}, "r²SCAN against r²SCAN+rVV10": {"on_each_member's_sign": {"agree": 3, "disagree": 0}, "on_each_pair's_order": {"agree": 2, "disagree": 0, "too_close_to_tell": 1}, "mean_difference": 4.2, "mean_absolute_difference_as_percent_of_the_mean_size": 9.0, "mean_absolute_difference_in_changes_between_members_as_percent_of_their_mean_size": 2.5}, "PBEsol against r²SCAN+rVV10": {"on_each_member's_sign": {"agree": 3, "disagree": 0}, "on_each_pair's_order": {"agree": 2, "disagree": 0, "too_close_to_tell": 1}, "mean_difference": -0.3, "mean_absolute_difference_as_percent_of_the_mean_size": 0.6, "mean_absolute_difference_in_changes_between_members_as_percent_of_their_mean_size": 4.9}, "LDA against r²SCAN+rVV10": {"on_each_member's_sign": {"agree": 3, "disagree": 0}, "on_each_pair's_order": {"agree": 2, "disagree": 0, "too_close_to_tell": 1}, "mean_difference": -0.833, "mean_absolute_difference_as_percent_of_the_mean_size": 1.8, "mean_absolute_difference_in_changes_between_members_as_percent_of_their_mean_size": 6.2}, "HSE06 against r²SCAN+rVV10": {"on_each_member's_sign": {"agree": 3, "disagree": 0}, "on_each_pair's_order": {"agree": 2, "disagree": 0, "too_close_to_tell": 1}, "mean_difference": 9.97, "mean_absolute_difference_as_percent_of_the_mean_size": 21.3, "mean_absolute_difference_in_changes_between_members_as_percent_of_their_mean_size": 3.7}}}, {"quantity": "the polarisation that reverses by the tetragonal structure, in μC/cm²", "methods_and_checks": ["DFT, from structures that the learned potential PET-MAD proposed. Each semilocal functional has its own relaxations, and any other method is a single point on those of r²SCAN+rVV10. The nearest checks against measurements follow, for r²SCAN+rVV10. The polarisation by the tetragonal route, against spontaneous ones inferred from Y-doped HfO2 films: 12% off on 3 values (mark 20%). This met our marks. That polarisation, against √3 times the remanent one of (111) HfO2 films with Ce, Y or Zr: 2.1 times as large on 5 values (mark 20%); the changes are 46% off; 2 of 2 go the right way. This missed our marks. A remanent value counts only the part of a film that is polar and switches."], "members": [{"member": "F", "r²SCAN+rVV10": 51.1, "r²SCAN": 49.5, "PBEsol": 51.8, "LDA": 53.8}, {"member": "Cl", "r²SCAN+rVV10": 51.8, "r²SCAN": 49.7, "PBEsol": 52.3, "LDA": 54.8}, {"member": "H", "r²SCAN+rVV10": 51.3, "r²SCAN": 49.6, "PBEsol": 51.9, "LDA": 53.8}], "agreement": {"margin": 0.3, "all methods": {"on_each_member's_sign": {"agree": 3, "disagree": 0}, "on_each_pair's_order": {"agree": 0, "disagree": 0, "too_close_to_tell": 3}}, "r²SCAN against r²SCAN+rVV10": {"on_each_member's_sign": {"agree": 3, "disagree": 0}, "on_each_pair's_order": {"agree": 0, "disagree": 0, "too_close_to_tell": 3}, "mean_difference": -1.8, "mean_absolute_difference_as_percent_of_the_mean_size": 3.5, "mean_absolute_difference_in_changes_between_members_as_percent_of_their_mean_size": 71.4}, "PBEsol against r²SCAN+rVV10": {"on_each_member's_sign": {"agree": 3, "disagree": 0}, "on_each_pair's_order": {"agree": 2, "disagree": 0, "too_close_to_tell": 1}, "mean_difference": 0.6, "mean_absolute_difference_as_percent_of_the_mean_size": 1.2, "mean_absolute_difference_in_changes_between_members_as_percent_of_their_mean_size": 28.6}, "LDA against r²SCAN+rVV10": {"on_each_member's_sign": {"agree": 3, "disagree": 0}, "on_each_pair's_order": {"agree": 2, "disagree": 0, "too_close_to_tell": 1}, "mean_difference": 2.73, "mean_absolute_difference_as_percent_of_the_mean_size": 5.3, "mean_absolute_difference_in_changes_between_members_as_percent_of_their_mean_size": 71.4}}}, {"quantity": "the polarisation that reverses across the cation planes, in μC/cm²", "methods_and_checks": ["DFT, from structures that the learned potential PET-MAD proposed. Each semilocal functional has its own relaxations, and any other method is a single point on those of r²SCAN+rVV10. The nearest checks against measurements follow, for r²SCAN+rVV10. The polarisation by the tetragonal route, against spontaneous ones inferred from Y-doped HfO2 films: 12% off on 3 values (mark 20%). This met our marks. That polarisation, against √3 times the remanent one of (111) HfO2 films with Ce, Y or Zr: 2.1 times as large on 5 values (mark 20%); the changes are 46% off; 2 of 2 go the right way. This missed our marks. A remanent value counts only the part of a film that is polar and switches."], "members": [{"member": "F", "r²SCAN+rVV10": 65.6, "r²SCAN": 66.7, "PBEsol": 65.3, "LDA": 65.2}, {"member": "Cl", "r²SCAN+rVV10": 63.1, "r²SCAN": 64.5, "PBEsol": 62.9, "LDA": 62.3}, {"member": "H", "r²SCAN+rVV10": 66.1, "r²SCAN": 67.2, "PBEsol": 65.9, "LDA": 65.8}], "agreement": {"margin": 0.3, "all methods": {"on_each_member's_sign": {"agree": 3, "disagree": 0}, "on_each_pair's_order": {"agree": 3, "disagree": 0}}, "r²SCAN against r²SCAN+rVV10": {"on_each_member's_sign": {"agree": 3, "disagree": 0}, "on_each_pair's_order": {"agree": 3, "disagree": 0}, "mean_difference": 1.2, "mean_absolute_difference_as_percent_of_the_mean_size": 1.8, "mean_absolute_difference_in_changes_between_members_as_percent_of_their_mean_size": 10.0}, "PBEsol against r²SCAN+rVV10": {"on_each_member's_sign": {"agree": 3, "disagree": 0}, "on_each_pair's_order": {"agree": 3, "disagree": 0}, "mean_difference": -0.233, "mean_absolute_difference_as_percent_of_the_mean_size": 0.4, "mean_absolute_difference_in_changes_between_members_as_percent_of_their_mean_size": 3.3}, "LDA against r²SCAN+rVV10": {"on_each_member's_sign": {"agree": 3, "disagree": 0}, "on_each_pair's_order": {"agree": 3, "disagree": 0}, "mean_difference": -0.5, "mean_absolute_difference_as_percent_of_the_mean_size": 0.8, "mean_absolute_difference_in_changes_between_members_as_percent_of_their_mean_size": 16.7}}}]}